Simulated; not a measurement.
{"formula": "Cu2InBSe4", "space_group": "I-4", "property": "orbital make-up of the electronic states", "method": {"name": "r²SCAN, with Löwdin's projections of the states", "program": "our DFT code", "known_error": "In our tests on 61 crystals, our DFT code and VASP agreed within 0.05 eV on a centre and 1 point on a share nine times in ten, but another choice of orbitals often changes a share by 10 to 60% of itself, and typically moves a centre by 0.1 eV, or by 0.3 for an early metal's d and 0.7 for a metal's p."}, "notes": ["Our DFT code projects the states on free atoms' orbitals, made orthogonal by Löwdin's method, and our own script averages over energy, so counts and shares are approximate.", "A shell's centre is the mean energy of the middle 80% of its filled states, over all its element's atoms, and its marks are the means around their 10% and 90% points. Its count includes its share of the bonds, so a formally empty shell has one too.", "The shares of the highest filled and the lowest empty state are means over any states that are degenerate with them. Those within 0.3 eV can differ, since a flatter band nearby can outweigh that state.", "These states are calculated without spin–orbit coupling, which would split In 5p and Se 4p.", "The remaining notes are on the crystal's structure and ground state.", "r²SCAN puts Cu's and Ag's filled d levels too high, so such a compound's gap is typically 0.6 to 1.1 eV too narrow, and can close."], "caution": "Some of these results are doubtful; see the notes after them.", "values": {"filled_shells": {"Cu 3d": {"electrons_per_atom": 9.8, "centre_eV": -1.8, "lower_mark_eV": -3.4, "upper_mark_eV": -0.8}, "In 5s": {"electrons_per_atom": 1.1, "centre_eV": -6.7, "lower_mark_eV": -12.7, "upper_mark_eV": -3.0}, "In 5p": {"electrons_per_atom": 1.6, "centre_eV": null, "lower_mark_eV": null, "upper_mark_eV": -1.5}, "B 2p": {"electrons_per_atom": 2.3, "centre_eV": null, "lower_mark_eV": null, "upper_mark_eV": -2.6}, "Se 4p": {"electrons_per_atom": 4.5, "centre_eV": -3.88, "lower_mark_eV": -6.7, "upper_mark_eV": -0.9}}, "shares_within_0.3_eV_of_the_valence_band_top_percent": {"Se 4p": 47, "Cu 3d": 46, "In 5p": 2, "B 2p": 1, "the rest": 4}, "shares_within_0.3_eV_of_the_conduction_band_bottom_percent": {"In 5s": 23, "Se 4p": 22, "Cu 3d": 2, "In 5p": 1, "the rest": 52}, "shares_of_the_highest_filled_state_percent": {"Se 4p": 55, "Cu 3d": 40, "B 2p": 1, "the rest": 4}, "shares_of_the_lowest_empty_state_percent": {"In 5s": 24, "Se 4p": 14, "Cu 3d": 1, "the rest": 62}}, "structure": {"cell": {"a": 5.515, "c": 10.827}, "sites": [["Cu", "2a", 0, 0, 0], ["Cu", "2c", 0, 0.5, 0.25], ["In", "2b", 0, 0, 0.5], ["B", "2d", 0, 0.5, 0.75], ["Se", "8g", 0.2059, 0.2615, 0.8579]], "relaxed_in": "r²SCAN", "starting_structure": "a calculated one from the Open Quantum Materials Database"}, "ground_state": {"method": "r²SCAN", "program": "our DFT code", "energy_above_hull_meV_per_atom": 51, "magnetic_order": "none"}, "notes_on_the_results": {"notes": ["Part of In 5p lies far down, among the s bands, which pull its lower mark down to −14.4 eV, and can pull its centre too, which comes out at −5.87 eV, so neither is given as a value.", "Part of B 2p lies far down, among the s bands, which pull its lower mark down to −13.8 eV, and can pull its centre too, which comes out at −6.72 eV, so neither is given as a value.", "Energies are from the valence-band top, and states are counted down to −12 eV, or −17 for In 5s, In 5p, B 2p and Se 4p. A shell may have gaps between its marks, so its centre is a mean and needn't be a level. Weight in a distant band can pull a mark far out, and the centre too.", "At the conduction-band bottom the band is so light that few k-points lie near it, so the shares within 0.3 eV of it may be off by 10 points.", "The rest of the states lies in shells that aren't named, such as most elements' outer s, or in no orbital, as between the atoms. At the conduction-band bottom it is so large that the named shells are a poor description. Most metals' empty p shells aren't projected on, so their neighbours' counts and shares take in part of that weight."]}, "run_times": {"this_property": ["Our DFT code, r²SCAN single point with density of states (8 atoms, 6×6×6 k-mesh, 11×11×11 k-mesh for the density of states): 21 s on 16 vCPUs (AMD EPYC)."]}}